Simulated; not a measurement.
{"formula": "ScMg5In6", "space_group": "Immm", "property": "plasma frequency and Fermi velocity", "method": {"name": "r²SCAN", "program": "The DFT code and BoltzTraP2 26.3.1", "known_error": "In our tests on 28 metals, its plasma frequencies missed the measured ones by 13% in the median and were mostly too high, most of all in the magnets Fe and FeSn, at 1.7 and 2.6 times the measured."}, "notes": ["BoltzTraP2 interpolated the bands from 2349 irreducible k-points. The sums over the Fermi surface are at 300 K, without spin–orbit coupling. The plasma frequency is Drude's, unscreened. All electrons are taken to have one mean free path λ, which isn't calculated. Correlations that make electrons heavier are left out."], "structure": {"cell": {"a": 4.527, "b": 8.692, "c": 13.672}, "sites": [["Sc", "2a", 0, 0, 0], ["Mg", "2d", 0.5, 0, 0.5], ["Mg", "4i", 0, 0, 0.3346], ["Mg", "4j", 0.5, 0, 0.1702], ["In", "4h", 0, 0.2541, 0.5], ["In", "8l", 0, 0.2471, 0.1671]], "relaxed_in": "r²SCAN", "starting_structure": "a calculated one from the Alexandria database"}, "values": {"plasma_frequency_eV": 5.91, "rms_fermi_velocity_1e5_m_per_s": 8.76, "resistivity_times_mean_free_path_1e-16_ohm_m2": 13.0, "lowest_plasma_frequency_eV": 5.63, "highest_plasma_frequency_eV": 6.18, "resistivity_times_mean_free_path_along_best_axis_1e-16_ohm_m2": 12.2, "resistivity_times_mean_free_path_along_worst_axis_1e-16_ohm_m2": 13.7}, "ground_state": {"method": "r²SCAN", "program": "dft", "energy_above_hull_meV_per_atom": 21, "magnetic_order": "none"}, "notes_on_the_results": {"notes": ["The plasma frequency is 6.18 eV along a, 5.91 along c and 5.63 along b, with a root mean square of 5.91. On their own k-mesh, these sums have 0.39 states per eV and atom at the Fermi level.", "The resistivity times λ is 12.2 × 10⁻¹⁶ Ω m² along a, 13.2 along b and 13.7 along c, with a harmonic mean of 13.0."]}, "run_times": {"this_property": ["r²SCAN single point with band energies, 10 runs (12 atoms, 189 k-points): from 9 s (bands at 58 k-points) to 49 s (bands at 1,175 k-points) on 16 vCPUs, summing to 4.8 min.", "BoltzTraP2, band interpolation and Boltzmann transport, 5 runs (12 atoms, 7 bands): from 6 s (58 irreducible k-points) to 35 s (2,349 irreducible k-points) on 4 vCPUs (Intel Xeon), summing to 76 s.", "Together these used 82 vCPU-minutes."]}}